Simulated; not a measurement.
{"formula": "Al2O3", "crystal": "Al2O3", "space_group": "R-3c", "property": "how much a point defect lowers the lattice thermal conductivity", "of": {"defect": "Re on Al's site", "site": "12c (0, 0, 0.1482)", "charge": 1, "unpaired_electrons": 3, "guest's_distance_from_that_site_in_r²SCAN_Å": 0.03, "masses_amu": {"Re": 186.2, "Al": 27.0}, "1e20_per_cm3_as_percent_of_the_atoms": 0.085}, "series": ["Defects on Al's site in Al2O3, at a charge of +1, as scatterers of heat", "Re on Al's site in Al2O3, at each charge, as a scatterer of heat", "Re on Al's site in different crystals, at a charge of +1, as a scatterer of heat"], "method": {"programs": "VASP 6.6.1 for the forces, phono3py 4.13 for three-phonon scattering and the Boltzmann equation, FourPhonon 1.3 for four-phonon scattering, and our own scripts for the sum over the three lowest branches, isotope scattering (by Tamura's formula), relaxations, force constants and T-matrix", "steps": ["The defect's spin and starting structure were taken from a separate search of ours in VASP, among several structures. By that search's energies in r²SCAN, set against HSE06's band edges, this is its stable charge for Fermi levels from 2.08 to 4.8 eV above the valence-band top, in a gap of 8.11 eV.", "It was relaxed in r²SCAN in supercells of 80 and 160 sites, and from r²SCAN's structure in HSE06 and in PBEsol in 80, each at that method's own lattice constants, in a uniform background charge, with its spin held. Its distances and stretching constants are given for the large supercell in r²SCAN, and for the small one in the other two. ", "In each of those, force constants were calculated for the guest and its first neighbours, and for any far-moved or spin-bearing atoms and their neighbours, by moves of ±0.02 Å, with symmetry used for equivalent atoms. In r²SCAN's small supercell that was done for the nearest 11 atoms, out to about the second neighbours, and every method takes the outer ones' part from there. HSE06 and PBEsol take the change from the small supercell to the large one from r²SCAN. Further out, to about 8 Å, the change in the force constants comes from the defect's strain and the pure crystal's third-order constants.", "Each phonon's rate of scattering is the T-matrix's, which holds to all orders for one defect in an endless crystal (after Mingo and others, 2010). It's averaged over the defect's orientations, multiplied by the concentration, and added to the phonon's other rates. A rate that is given for a frequency is a weighted mean over the phonons within about 12% of it, each scaled to it as the fourth power (or within about 20% and as the square, for the pure crystal's). So near a sharp resonance it can be far from the rate at that very frequency. Mass and bonds interfere, so their separate parts don't add up to the whole. A resonance here is a frequency at which one scattering channel's phase shift rises through an odd multiple of π/2, where that channel scatters as strongly as it can. It may be sharp or very broad, and is counted only if the shift goes on by at least 0.1π before it falls back. The shifts are found with the crystal's spectrum smoothed over about 0.2% of its highest frequency, so a resonance that needs a sharper feature of that spectrum, such as a flat band's edge, isn't counted. In 200 tests on coarser grids of frequencies and wavevectors, 96% gave the same result within 3%. In the others the lowest resonance moved by up to 60%, or was found on only one grid.", "The pure crystal was relaxed in each method, at 0 K and with no thermal expansion. HSE06's was relaxed in r²SCAN with the hybrid's change in the forces and stress added, as found in a supercell of 80 atoms.", "Its harmonic force constants come from moving each atom by ±0.02 Å, in r²SCAN in a supercell of 160 atoms. HSE06's and PBEsol's are those, plus the method's own difference from r²SCAN in 80 atoms. Each supercell has one k-point, away from Γ, and a cutoff of 420 eV. The dipoles' long-range part has VASP's Born charges in PBEsol, and the electronic permittivity in r²SCAN from our DFT code. It's multiplied by 1.01 in HSE06 and 0.92 in PBEsol, as fitted to their distant force constants.", "Its third- and fourth-order constants were fitted to the forces in small, randomly shaken supercells, in r²SCAN and in PBEsol. HSE06 has no fit of its own. It takes r²SCAN's, with the third order multiplied by 0.99, the ratio of the two methods' cubic forces in one shaken supercell.", "The conductivity is the lattice's alone, with three-phonon, four-phonon and natural isotope scattering, and is a mean over directions unless one is named. Relaxation times were summed over a mesh of 2,535 wavevectors, except in the three lowest branches, which our own script summed over 6,000 distinct ones that crowd towards Γ. There the three- and four-phonon rates are interpolated, with the three-phonon ones near Γ calculated on meshes two and four times as fine. For longer waves than were calculated, both are taken to fall as the square of the frequency. What the full solution of the Boltzmann equation adds to the relaxation times' result was taken from a mesh of 441 wavevectors, and the tunnelling between branches was added."], "known_error": "This method missed our pass mark against measurements at 300 K. For 11 impurities that give few free carriers, r²SCAN's added thermal resistivity is typically off by a factor of 1.6, either way, where the mark was 1.5. The worst three are off by 2.5 to 3, and the conductivity itself typically by 22%. Of 21 pairs of their samples that differ clearly, 15 are in the right order. A twelfth impurity gave no result. No oxide is in that check. It's much worse for dopants that give free carriers. For five in Si, 3C-SiC and GaN, the measured added resistivity is typically four times r²SCAN's, and can be far more, probably because the carriers' own scattering is left out. So these values aren't those of a crystal with that many free carriers. The change in the force constants is cut off beyond the nearest atoms, in every method alike. Against r²SCAN's own forces for a frozen sound wave, on ten dopants, that put the bonds' part of the scattering off by about 10% in the middle of the acoustic band, and by a typical factor of 1.5 (2.7 at worst) at the lowest frequencies tested, either way. Against published calculations of 12 defects, r²SCAN's added resistivity is within 40% for nine. For three shallow dopants it's about two to four times smaller than theirs, which we haven't explained."}, "results": {"r²SCAN": {"mean_conductivity_at_300_K_without_free_carriers_W_per_m_K": {"pure": 38.8, "1e17 per cm³": 38.8, "1e18 per cm³": 38.5, "1e19 per cm³": 35.8, "1e20 per cm³": 25.6, "1e21 per cm³": 11.4}, "defects_per_cm3_that_lower_it_by": {"a tenth": 1.4e+19, "half": 2.6e+20}, "with_1e20_defects_per_cm3": {"fall_at_300_K_percent": 34, "added_thermal_resistivity_at_300_K_m_K_per_kW": 13, "conductivity_at_300_K_with_part_of_the_scattering_W_per_m_K": {"the change of mass alone": 27.7, "the change of the bonds alone": 35.2}, "other_conductivities_W_per_m_K": {"across c, at 300 K": {"pure": 38.9, "with_defects": 25.9}, "along c, at 300 K": {"pure": 38.7, "with_defects": 25.1}, "at 200 K": {"pure": 76.0, "with_defects": 39.1}, "at 400 K": {"pure": 26.5, "with_defects": 19.6}, "at 600 K": {"pure": 16.7, "with_defects": 13.8}, "with boundaries that limit free paths to 20 nm, at 300 K": {"pure": 13.3, "with_defects": 10.7}, "with boundaries that limit free paths to 100 nm, at 300 K": {"pure": 22.5, "with_defects": 15.5}, "with boundaries that limit free paths to 1000 nm, at 300 K": {"pure": 32.2, "with_defects": 20.5}}, "below_which_half_of_the_heat_is_carried_by_relaxation_times_at_300_K": {"frequency_THz": {"pure": 5.1}, "free_path_nm": {"pure": 53}}, "mean_scattering_rates_of_phonons_at_300_K_per_ns": {"2 THz": {"by_the_defects": 4.1, "by_their_mass_alone": 4.4, "by_their_bonds_alone": 0.33, "in_the_pure_crystal": 33}, "3 THz": {"by_the_defects": 42, "by_their_mass_alone": 71, "by_their_bonds_alone": 1.8, "in_the_pure_crystal": 75}, "4 THz": {"by_the_defects": 390, "by_their_mass_alone": 570, "by_their_bonds_alone": 5.8, "in_the_pure_crystal": 130}, "6 THz": {"by_the_defects": 160, "by_their_mass_alone": 86, "by_their_bonds_alone": 27, "in_the_pure_crystal": 260}, "8 THz": {"by_the_defects": 120, "by_their_mass_alone": 70, "by_their_bonds_alone": 52, "in_the_pure_crystal": 360}, "12 THz": {"by_the_defects": 130, "by_their_mass_alone": 43, "by_their_bonds_alone": 110, "in_the_pure_crystal": 350}}}, "lowest_resonance": {"frequency_THz": 4.3}, "the_guest's_neighbours": [{"to": "3 O", "distance_Å": 1.98, "stretching_constant_eV_per_Å2": 15.8}, {"to": "3 O", "distance_Å": 2.03, "stretching_constant_eV_per_Å2": 11.9}], "Al's_neighbours_in_the_pure_crystal": [{"to": "3 O", "distance_Å": 1.85, "stretching_constant_eV_per_Å2": 6.7}, {"to": "3 O", "distance_Å": 1.97, "stretching_constant_eV_per_Å2": 1.5}], "principal_stiffnesses_against_moving_that_atom_alone_eV_per_Å2": {"Re": [39.4, 44.9, 44.9], "Al in the pure crystal": [20.3, 23.0, 23.0]}}, "HSE06": {"mean_conductivity_at_300_K_without_free_carriers_W_per_m_K": {"pure": 36.7, "1e17 per cm³": 36.6, "1e18 per cm³": 36.3, "1e19 per cm³": 34.0, "1e20 per cm³": 24.6, "1e21 per cm³": 11.1}, "defects_per_cm3_that_lower_it_by": {"a tenth": 1.5e+19, "half": 2.7e+20}, "with_1e20_defects_per_cm3": {"fall_at_300_K_percent": 33, "added_thermal_resistivity_at_300_K_m_K_per_kW": 13, "conductivity_at_300_K_with_part_of_the_scattering_W_per_m_K": {"the change of mass alone": 26.4, "the change of the bonds alone": 33.6}, "other_conductivities_W_per_m_K": {"across c, at 300 K": {"pure": 36.7, "with_defects": 24.9}, "along c, at 300 K": {"pure": 36.6, "with_defects": 24.1}, "at 200 K": {"pure": 71.3, "with_defects": 37.5}, "at 400 K": {"pure": 25.2, "with_defects": 18.8}, "at 600 K": {"pure": 15.9, "with_defects": 13.2}, "with boundaries that limit free paths to 20 nm, at 300 K": {"pure": 12.9, "with_defects": 10.4}, "with boundaries that limit free paths to 100 nm, at 300 K": {"pure": 21.5, "with_defects": 15.0}, "with boundaries that limit free paths to 1000 nm, at 300 K": {"pure": 30.5, "with_defects": 19.7}}, "below_which_half_of_the_heat_is_carried_by_relaxation_times_at_300_K": {"frequency_THz": {"pure": 5.1}, "free_path_nm": {"pure": 51}}, "mean_scattering_rates_of_phonons_at_300_K_per_ns": {"2 THz": {"by_the_defects": 4.1, "by_their_mass_alone": 4.6, "by_their_bonds_alone": 0.33, "in_the_pure_crystal": 35}, "3 THz": {"by_the_defects": 41, "by_their_mass_alone": 78, "by_their_bonds_alone": 1.8, "in_the_pure_crystal": 80}, "4 THz": {"by_the_defects": 350, "by_their_mass_alone": 550, "by_their_bonds_alone": 5.7, "in_the_pure_crystal": 140}, "6 THz": {"by_the_defects": 160, "by_their_mass_alone": 82, "by_their_bonds_alone": 26, "in_the_pure_crystal": 280}, "8 THz": {"by_the_defects": 110, "by_their_mass_alone": 68, "by_their_bonds_alone": 49, "in_the_pure_crystal": 380}, "12 THz": {"by_the_defects": 130, "by_their_mass_alone": 42, "by_their_bonds_alone": 110, "in_the_pure_crystal": 380}}}, "lowest_resonance": {"frequency_THz": 4.3}, "the_guest's_neighbours": [{"to": "3 O", "distance_Å": 1.97, "stretching_constant_eV_per_Å2": 15.9}, {"to": "3 O", "distance_Å": 2.02, "stretching_constant_eV_per_Å2": 12.2}], "Al's_neighbours_in_the_pure_crystal": [{"to": "3 O", "distance_Å": 1.85, "stretching_constant_eV_per_Å2": 6.4}, {"to": "3 O", "distance_Å": 1.97, "stretching_constant_eV_per_Å2": 1.4}], "principal_stiffnesses_against_moving_that_atom_alone_eV_per_Å2": {"Re": [41.3, 46.1, 46.1], "Al in the pure crystal": [19.9, 22.7, 22.7]}}, "PBEsol": {"mean_conductivity_at_300_K_without_free_carriers_W_per_m_K": {"pure": 35.9, "1e17 per cm³": 35.9, "1e18 per cm³": 35.6, "1e19 per cm³": 33.2, "1e20 per cm³": 24.0, "1e21 per cm³": 10.8}, "defects_per_cm3_that_lower_it_by": {"a tenth": 1.5e+19, "half": 2.7e+20}, "with_1e20_defects_per_cm3": {"fall_at_300_K_percent": 33, "added_thermal_resistivity_at_300_K_m_K_per_kW": 14, "conductivity_at_300_K_with_part_of_the_scattering_W_per_m_K": {"the change of mass alone": 25.8, "the change of the bonds alone": 32.7}, "other_conductivities_W_per_m_K": {"across c, at 300 K": {"pure": 36.1, "with_defects": 24.4}, "along c, at 300 K": {"pure": 35.5, "with_defects": 23.2}, "at 200 K": {"pure": 69.5, "with_defects": 36.5}, "at 400 K": {"pure": 24.7, "with_defects": 18.4}, "at 600 K": {"pure": 15.6, "with_defects": 12.9}, "with boundaries that limit free paths to 20 nm, at 300 K": {"pure": 12.7, "with_defects": 10.2}, "with boundaries that limit free paths to 100 nm, at 300 K": {"pure": 21.2, "with_defects": 14.7}, "with boundaries that limit free paths to 1000 nm, at 300 K": {"pure": 29.9, "with_defects": 19.3}}, "below_which_half_of_the_heat_is_carried_by_relaxation_times_at_300_K": {"frequency_THz": {"pure": 5.0}, "free_path_nm": {"pure": 49}}, "mean_scattering_rates_of_phonons_at_300_K_per_ns": {"2 THz": {"by_the_defects": 4.8, "by_their_mass_alone": 5.2, "by_their_bonds_alone": 0.36, "in_the_pure_crystal": 36}, "3 THz": {"by_the_defects": 54, "by_their_mass_alone": 97, "by_their_bonds_alone": 2.0, "in_the_pure_crystal": 81}, "4 THz": {"by_the_defects": 430, "by_their_mass_alone": 500, "by_their_bonds_alone": 6.3, "in_the_pure_crystal": 140}, "6 THz": {"by_the_defects": 140, "by_their_mass_alone": 75, "by_their_bonds_alone": 30, "in_the_pure_crystal": 280}, "8 THz": {"by_the_defects": 110, "by_their_mass_alone": 66, "by_their_bonds_alone": 50, "in_the_pure_crystal": 360}, "12 THz": {"by_the_defects": 120, "by_their_mass_alone": 39, "by_their_bonds_alone": 110, "in_the_pure_crystal": 380}}}, "lowest_resonance": {"frequency_THz": 4.1}, "the_guest's_neighbours": [{"to": "3 O", "distance_Å": 1.98, "stretching_constant_eV_per_Å2": 15.6}, {"to": "3 O", "distance_Å": 2.03, "stretching_constant_eV_per_Å2": 11.8}], "Al's_neighbours_in_the_pure_crystal": [{"to": "3 O", "distance_Å": 1.86, "stretching_constant_eV_per_Å2": 6.4}, {"to": "3 O", "distance_Å": 1.97, "stretching_constant_eV_per_Å2": 1.6}], "principal_stiffnesses_against_moving_that_atom_alone_eV_per_Å2": {"Re": [38.3, 43.5, 43.5], "Al in the pure crystal": [19.0, 21.7, 21.7]}}}, "agreement": "At 300 K, 1e20 of these defects per cm³ lower the mean conductivity by 34% in r²SCAN, 33% in HSE06 and 33% in PBEsol. So the methods agree closely on the added resistivity, whose largest value is 1.05 times the smallest. Beside that of the Al that it replaces, the guest's mean stiffness is 95% higher in r²SCAN, 104% higher in HSE06 and 101% higher in PBEsol. In every method the change of mass alone scatters more than that of the bonds. The lowest resonance is at 4.3 THz in r²SCAN, 4.3 THz in HSE06 and 4.1 THz in PBEsol.", "structure": {"host": {"cell_in_Å": {"r²SCAN": {"a": 4.754, "c": 12.98}, "HSE06": {"a": 4.751, "c": 12.973}, "PBEsol": {"a": 4.773, "c": 13.008}}, "sites_in_r²SCAN": [["Al", "12c", 0.0, 0.0, 0.1482], ["O", "18e", 0.3063, 0.0, 0.25]], "starting_structure": "a measured one from the Crystallography Open Database"}, "the_guest's_place_in_r²SCAN_as_fractions_of_the_cell": [0.0, 0.0, 0.15], "nearby_atoms_in_r²SCAN_in_Å_from_the_guest_with_x_along_a_and_y_in_the_plane_of_a_and_b": [["Re", 0.0, 0.0, 0.0], ["O", 0.97, 1.47, -0.91], ["O", -1.76, 0.1, -0.91], ["O", 0.79, -1.58, -0.91], ["O", 1.52, 0.03, 1.35], ["O", -0.79, 1.3, 1.35], ["O", -0.73, -1.33, 1.35], ["Al", 0.0, 0.0, 2.73], ["Al", -2.45, 1.41, 0.45], ["Al", 0.01, -2.83, 0.45], ["Al", 2.45, 1.42, 0.45]]}, "notes": {"on all the methods": ["These values are for this defect alone, spread at random, with no clusters or precipitates. The higher concentrations may be far more than the crystal can dissolve.", "A charged defect comes with free carriers or with other defects that balance its charge, and their own scattering is left out, as is any heat that carriers conduct. For a shallow dopant, the free carriers can scatter more than the dopant does.", "The charge's pull on the ions is included only within the supercell. In 16 tests in r²SCAN, carrying it on to 11 Å by Coulomb's law typically raised the added resistivity by about 10% (from −4 to +21%), so it's probably a little low here, unless other charges screen that pull. The rates at the lowest frequencies typically rose by half, and at most nearly threefold, while some others fell. In 56 more tests it moved the lowest resonance by over 10% in about a tenth, and at most by a factor of two.", "Scattering by the defect's spin, or by its hopping between equivalent distortions, is left out.", "Spin–orbit coupling is left out.", "In r²SCAN, the added resistivity at 1e20 per cm³ changes by 0.33% without the finest mesh of wavevectors, by relaxation times, and by 1.3% if the second neighbours' own force constants come from the strain alone.", "One of the pure crystal's shear moduli can be found from its long waves in two ways, which elasticity requires to agree. As speeds of sound, they differ by 7% in r²SCAN, probably from errors in the supercell's most distant force constants. ", "The pure crystal's own force constants and scattering rates were calculated once beforehand, in 304 core-hours, which the runs below leave out.", "VASP prints its BRMIX warning once in a charged cell's first, rough run, since that starts from neutral atoms' density. That one is harmless."]}, "run_times": ["r²SCAN relaxation in VASP (80 atoms): 431 s on 16 vCPUs (Intel Xeon).", "r²SCAN force constants in VASP, 2 runs (80 atoms): 750 to 1,666 s each on 16 vCPUs (AMD EPYC, Intel Xeon).", "the change in the force constants, and the supercell's stability, 4 runs: 1 to 2 s each on 4 vCPUs (AMD EPYC, Intel Xeon).", "r²SCAN relaxation in VASP (160 atoms): 1,046 s on 32 vCPUs (AMD EPYC).", "r²SCAN force constants in VASP, 3 runs (160 atoms): 837 to 2,202 s each on 32 vCPUs (AMD EPYC, Intel Xeon).", "the T-matrix, and the Boltzmann equation in phono3py, 3 runs: 163 to 283 s each on 16 vCPUs (AMD EPYC, Intel Xeon).", "the scattering's phase shifts, for any resonances, 3 runs: 75 to 83 s each on 16 vCPUs (AMD EPYC, Intel Xeon).", "HSE06 relaxation in VASP (80 atoms): 6,081 s on 16 vCPUs (Intel Xeon).", "HSE06 single point, with the orbitals' phases, in VASP (80 atoms): 3,310 s on 16 vCPUs (AMD EPYC).", "HSE06 force constants in VASP, 3 runs (80 atoms): 9,051 to 11,682 s each on 16 vCPUs (AMD EPYC, Intel Xeon).", "PBEsol relaxation in VASP (80 atoms): 682 s on 16 vCPUs (Intel Xeon).", "PBEsol force constants in VASP (80 atoms): 771 s on 16 vCPUs (Intel Xeon)."]}